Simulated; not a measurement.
{"formula": "PdAgAl2", "space_group": "Fm-3m", "property": "relaxed structure and formation energy", "method": {"name": "r²SCAN", "program": "dft", "known_error": "On alloys and other crystals with few anions or none in our tests, it missed measured formation enthalpies by 0.05 eV per atom and volumes by 1.5% on average. Its competing phases and elements may have used any of our builds. Put on one zero, their energies agreed within 0.13 meV per atom in nine of ten, but about one magnetic run in fifty ended in another state."}, "notes": ["A learned potential took the relaxation's first steps, and DFT finished it. No distortion of lower symmetry was looked for, except any that an order of spins or orbitals brings, so the crystal may be unstable against one.", "The hull is built from a list of measured and predicted phases of these elements, in the same method. Most of those were relaxed by a learned potential and then loosely by DFT, which in a few left the potential's cell as it was.", "In our tests the cohesive energies of 22 transition metals missed by 0.4 eV per atom on average, and a compound carries its elements' errors in proportion.", "The states at the Fermi level are averaged over about 0.1 eV.", "The formation energy is relative to fcc Pd (ferromagnetic in r²SCAN, unlike the real metal; the moments lower that metal by about 10 meV per Pd atom), fcc Ag and fcc Al.", "Our list of phases has no other structure of this formula, so none was compared."], "values": {"formation_energy_eV_per_atom": -0.445, "energy_above_hull_meV_per_atom": 79, "cohesive_energy_eV_per_atom": 3.98, "band_gap_eV": 0.0, "states_at_fermi_level_per_eV_per_atom": 0.2, "unenhanced_sommerfeld_coefficient_mJ_per_K2_per_mol_of_atoms": 0.46, "density_g_per_cm3": 7.42, "volume_Å3_per_atom": 15.01, "magnetic_order": "none", "dimensions_of_bonding": 3, "is_polar": false, "nearest_neighbours_Å": {"Ag–Al": 2.69, "Pd–Al": 2.69}, "neighbours": {"Pd": "8 Al at 2.69 Å and 6 Ag at 3.11 Å", "Ag": "8 Al at 2.69 Å and 6 Pd at 3.11 Å", "Al": "4 Pd at 2.69 Å, 4 Ag at 2.69 Å and 6 Al at 3.11 Å"}, "lowest_mixture_of_other_formulas": [{"formula": "Pd2Al3", "space_group": "P-3m1", "share_of_atoms": 0.532, "formation_energy_eV_per_atom": -0.804, "structure_is_from": "the Materials Project"}, {"formula": "Ag3Al", "space_group": "R3", "share_of_atoms": 0.333, "formation_energy_eV_per_atom": -0.064, "structure_is_from": "the Materials Project"}, {"formula": "Pd8Al21", "space_group": "I4_1/a", "share_of_atoms": 0.134, "formation_energy_eV_per_atom": -0.556, "structure_is_from": "the Materials Project"}], "energy_above_that_mixture_meV_per_atom": 79}, "structure": {"cell": {"a": 6.215}, "sites": [["Pd", "4a", 0, 0, 0], ["Ag", "4b", 0.5, 0.5, 0.5], ["Al", "8c", 0.25, 0.25, 0.25]], "relaxed_in": "r²SCAN", "before_relaxation": {"source": "a calculated one from the Alexandria database", "space_group": "Fm-3m", "cell": {"a": 6.272}, "sites": [["Pd", "4a", 0, 0, 0], ["Ag", "4b", 0.5, 0.5, 0.5], ["Al", "8c", 0.25, 0.25, 0.25]]}}, "notes_on_the_results": {"notes": ["No lower state came from starting with parallel spins."]}, "run_times": {"relaxation_and_ground_state": ["The learned potential PET-MAD, first guess at the structure, which DFT may not use (4 atoms): 8 s on 4 vCPUs (AMD EPYC).", "r²SCAN single point, 4 runs (4 atoms): from 5 s to 8 s (both of those: 8×8×8 k-mesh, spin-polarised, light settings) on 4 vCPUs (Intel Xeon), summing to 26 s.", "r²SCAN relaxation, 2 runs (4 atoms, 5 steps): 9 s (9×9×9 k-mesh) and 12 s (15×15×15 k-mesh) on 4 vCPUs (Intel Xeon).", "r²SCAN single point with band energies (4 atoms, 9×9×9 k-mesh, bands at 132 k-points): 9 s on 4 vCPUs (Intel Xeon).", "Together these used 4.3 vCPU-minutes."]}}